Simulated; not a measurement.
{"formula": "TlAuPaTe3", "space_group": "P2_1/m", "property": "altermagnetism and spin splitting", "method": {"name": "r²SCAN+rVV10", "program": "dft", "known_error": "Its classing of a given order agreed with a second analysis for all 137 antiferromagnets in our tests, so it is as sure as the calculated order and structure."}, "notes": ["These values belong to the calculated collinear order, which may well not be the real one, and another order would have others.", "The values leave out spin–orbit coupling.", "The remaining notes are on the crystal's structure and ground state.", "Few compounds of Pa have been made, so a missing competing phase is likelier than usual.", "A partly filled 5f shell has several states in r²SCAN, and a calculation can end in one that is up to 0.1 eV per atom above the lowest, with another gap and another ranking of the magnetic orders.", "The moments on protactinium are the spins alone, without the orbital moment, which opposes the spin and is usually as large or larger. The real moments on protactinium, and their order, may be quite different, or they may vanish.", "With moments on an open 5f shell, the gap in r²SCAN+rVV10 was typically one to two thirds of HSE06's in our tests, both without spin–orbit coupling, which may narrow them.", "With spin–orbit coupling a gap in r²SCAN+rVV10 is usually too narrow, so it needn't be nearer the real one than the gap without.", "r²SCAN+rVV10 can choose the wrong magnetic order, or give one to a crystal that really has none."], "caution": "The crystal's structure or ground state is in some doubt; see the notes after the results.", "values": {"is_altermagnet": false, "largest_spin_moment_within_a_sphere_μB": 1.04}, "structure": {"cell": {"a": 9.334, "b": 4.4, "c": 10.059, "beta": 107.59}, "sites": [["Tl", "2e", 0.2019, 0.25, 0.2495], ["Au", "2e", 0.092, 0.25, 0.5946], ["Pa", "2e", 0.6876, 0.25, 0.1697], ["Te", "2e", 0.0978, 0.25, 0.8721], ["Te", "2e", 0.5538, 0.25, 0.8416], ["Te", "2e", 0.7595, 0.25, 0.4824]], "relaxed_in": "r²SCAN+rVV10", "starting_structure": "a calculated one from the Alexandria database"}, "ground_state": {"method": "r²SCAN+rVV10", "program": "dft", "energy_above_hull_meV_per_atom": 27, "magnetic_order": "antiferromagnetic"}, "notes_on_the_results": {"notes": ["In the calculated order, spins are opposed in all of the Pa–Pa pairs at 4.40 Å and in half at 4.64 Å. The real crystal's pattern can be another.", "It isn't an altermagnet, since a translation takes one spin's atoms to the other's, which makes the two spins' bands the same at every k-point. None of the orders that were searched is one.", "The remaining notes are on the crystal's structure and ground state.", "Against the structure on which the magnetic orders were first compared, the lowest one's relaxation strains the crystal by up to 2.2% and shifts atoms by up to 0.07 Å."]}}